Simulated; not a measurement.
{"title": "HCl replacing NH₂ on (*N)₂(*NH)Hf(NH₂), on β-Si₃N₄(0001) with 6.0 NH₂ and 6.0 NH per nm²", "sort": "exchange of an end group", "process": "chemical etching, by neutral molecules or atoms in a vacuum, with no ions, light or solvent", "equation": "(*N)₂(*NH)Hf(NH₂) + HCl(g) → (*N)₂(*NH)HfCl + NH₃(g)", "notation": "A star marks an atom that is bound to the rest of the solid, a dot a dangling bond, and (g) one molecule or atom in the gas.", "surface": "β-Si₃N₄(0001) with 6.0 NH₂ and 6.0 NH per nm². Hf took the place of the reacting Si atom. The reacting atom also has a dative bond to *NH, which the step's equation leaves out.", "molecules": ["HCl, hydrogen chloride"], "series": [{"series": "A molecule breaks one of a surface atom's bonds (the proton's relay: none; the surface: β-Si₃N₄(0001) with 6.0 NH₂ and 6.0 NH per nm²; the site: 1; the bond: to NH₂; the atom's end groups: (NH₂); the atom's bonds to the solid: 3; the reacting element: Hf)", "what_changes": "the etchant", "here": "HCl"}, {"series": "A molecule breaks one of a surface atom's bonds (the etchant: HCl; the proton's relay: none; the surface: β-Si₃N₄(0001) with 6.0 NH₂ and 6.0 NH per nm²; the site: 1; the bond: to NH₂; the atom's end groups: (NH₂); the atom's bonds to the solid: 3)", "what_changes": "the reacting element", "here": "Hf"}], "method": {"slab": "The slab was cut from the bulk crystal, with five atomic planes. Its lowest layers are held at the bulk's places, and their cut bonds are capped with H. Its top was annealed with the learned potential PET-MAD-S 1.6, and r²SCAN+rVV10 then chose among several forms. For this record DFT relaxed all but the 60 held atoms of the slab's 159 (HfSi₄₄N₆₉H₄₅), in a periodic cell of 13.16 by 13.16 Å at 120° (1.50 nm²) that is 25 Å high. The cell's sides and the held atoms' places were set beforehand, with our DFT code, another plane-wave PAW code.", "dft": "Plane-wave PAW DFT in VASP 6.6.1, with a cutoff of 500 eV, the Γ point alone, Gaussian smearing of 0.01 eV and a dipole correction. Each gas is one molecule in a box, at the same cutoff. The PAW datasets are VASP's Cl_h, H_GW, Hf_sv_GW, N_GW_new and Si, whose projectors are applied in real space on slabs. Structures were converged on r²SCAN+rVV10's own forces, to 0.03 eV/Å unless a doubt says otherwise, by our optimiser, in which a learned potential only chooses the next point. Each energy is then a single point from a fresh start, with its total moment held at a whole number. Where a closed shell on a slab had orbitals that polarise easily, or a narrow gap, a start with opposed moments was tried too, and a triplet if that won, if the gap was narrow or, in r²SCAN+rVV10, if one atom had filled and empty levels close together. A molecule with a small gap was tried at other total moments. Other methods began from r²SCAN+rVV10's moments, and on a slab kept an open shell's total. The lowest state is given, and that search can miss a lower one. The values in HSE06-D3(BJ), rev-vdW-DF2 and RPBE are such single points on r²SCAN+rVV10's structures, and not those methods' own minima or saddles. RPBE has no dispersion term, so can put a state that dispersion binds, as it does a large adsorbed molecule, far too high. Short launches in RPBE start each run, seed its spins, and print the charges of r²SCAN+rVV10's orbitals, which they then hold still. Their energies and forces, of which VASP can warn, aren't used. HSE06's exact exchange is on VASP's coarser grid (PRECFOCK = Fast), which by an estimate puts about 1% of such cases off by 0.02 to 0.05 eV, or over 10% of a small value.", "search": "Paths were searched with the potential PET-MAD (PET-MAD-S 1.6, learned from r²SCAN without spin), with D3(BJ) added. From 1 choice of reacting atoms it relaxed 152 poses with the bonds half made, tried to climb from 4 of them to saddles, and drove the bonds from 16 other starts, and found 16 paths, repeats included. 4 of the lowest paths were then tried in DFT. The record gives one that runs downhill from the gas if there is one, and otherwise the lowest, preferring those without side reactions. Each saddle has a negative curvature in DFT, and was followed down on both sides. A lower path, or another reaction altogether, may exist. Any barrier between the gas and the path's start wasn't searched for in DFT. Beside those counts, a second search from 22 new starts, with another learned potential, offered DFT two further paths. The lowest product was also sought by a second search, from new starts. Adsorbed forms were then sought again, by 144 relaxations on PET-MAD, this time also keeping those in which a proton passes to a base. Some began on the nearby NH₂ groups, which was only tried for hydrogen halides. DFT relaxed 3 of the new forms.", "zero_point_terms": "They are harmonic, from the vibrations of 12 atoms at and around the reacting bonds, with all the others held. DFT's are from central differences of 0.03 Å, which soften the turning of an X–H, so that a free H₂'s or HF's reads up to about 200i cm⁻¹. "}, "known_errors": ["Where 17 saddles from the same search were set against experiments, mostly for small molecules on silicon and metals, r²SCAN+rVV10's energy from the gas was off by 0.38 eV on average (70% of their mean size), and too low in 16. Against seven measured activation energies of eliminations from silanes, halodisilanes and germanes in the gas, r²SCAN+rVV10 with zero-point terms was off by 0.18 eV on average (8%), and missed our mark on the changes between like reactions (0.28 eV off, or about 100% of their mean size). On those molecules ωB97M-V (7%) and CCSD(T) (5%) met our marks. The highest step of one atom's removal didn't predict the measured activation energies of eight whole etches of Si and SiO₂, and missed our mark. Three of those, all by halogens or their atoms, had a stage for which no path to a stable product was found, and the other five were off by 0.8 eV on average (about 80%). These checks, and any counts of repeated searches, are from calculations in our DFT code, another code. The quickest 26 of 28 steps that were searched afresh in both codes had the same sort of outcome, though in one a search found only a part of the path. Their r²SCAN+rVV10 barriers and other energies differed by a mean 0.018 eV (under 2%), and by at most 0.05 eV but for two reaction energies (0.13 and 0.28 eV), whose searches probably found different products. The other 2 weren't compared.", "In a random 44 steps with a whole barrier, a harder search from another seed moved that by a mean 0.04 eV (3%), and lowered no highest saddle by over 0.05 eV, but in two it found only a barrier 0.3 or 0.5 eV (5 or 48%) higher. Of eight with a partial or stray path, it lowered one by 1.05 eV (75% of those barriers' mean). Of 11 with no barrier, it gave a saddle in one. ", "Energies are electronic ones, extrapolated to no smearing, with no zero-point, thermal or entropy terms and no spin–orbit coupling. They hold for this slab and coverage, and the slab's size wasn't varied for this case.", "A lower adsorbed form may still lie nearby. "], "doubts": ["The crystal's own narrow channels run straight through the slab, to its held back.", "Some of these results are doubtful; see the notes after them."], "reacting_bonds": {"mechanism_searched": "The reacting Hf atom gains Cl, and the N atom from which it parts gains H.", "site_and_mechanism": "directly", "bonds_to_form": ["Hf85–Cl160", "N133–H161"], "bonds_to_break": ["Cl160–H161", "Hf85–N133"]}, "outcome": "One saddle was found on the path. The step's largest rise is from the path's start to the products apart.", "values": [{"quantity": "barrier, for a later part of the step", "definition": "The energy of the saddle less that of the path's start.", "eV": {"r²SCAN+rVV10": 0.37, "HSE06-D3(BJ)": 0.34, "rev-vdW-DF2": 0.33, "RPBE": 0.2}}, {"quantity": "saddle's energy from the gas, for a later part of the step", "definition": "The energy of the saddle less that of the reactants apart. It's negative where the saddle lies below the gas's level.", "eV": {"r²SCAN+rVV10": -1.61, "HSE06-D3(BJ)": -1.59, "rev-vdW-DF2": -1.49, "RPBE": -1.06}}, {"quantity": "reverse barrier, for a part of the step", "definition": "The energy of the saddle less that of the path's end.", "eV": {"r²SCAN+rVV10": 0.26, "HSE06-D3(BJ)": 0.31, "rev-vdW-DF2": 0.3, "RPBE": 0.44}}, {"quantity": "largest rise", "definition": "Each method's own largest rise from one state to a later one, between the reactants and the products, among the states that it calculated. In r²SCAN+rVV10 it's from the path's start to the products apart.", "eV": {"r²SCAN+rVV10": 0.53, "HSE06-D3(BJ)": 0.45, "rev-vdW-DF2": 0.42, "RPBE": 0.2}}, {"quantity": "reaction energy", "definition": "The energy of the products apart less that of the reactants apart. It's negative where the step releases energy. The surface after was relaxed from this path's end, and may not be in its lowest form.", "eV": {"r²SCAN+rVV10": -1.45, "HSE06-D3(BJ)": -1.48, "rev-vdW-DF2": -1.4, "RPBE": -1.42}}, {"quantity": "reaction energy before anything leaves", "definition": "The energy of the path's end less that of the reactants apart.", "eV": {"r²SCAN+rVV10": -1.87, "HSE06-D3(BJ)": -1.91, "rev-vdW-DF2": -1.79, "RPBE": -1.5}}, {"quantity": "desorption energy of what leaves", "definition": "The energy of the products apart less that of the path's end. It includes the surface's relaxation afterwards, and no barrier to it was searched for.", "eV": {"r²SCAN+rVV10": 0.42, "HSE06-D3(BJ)": 0.42, "rev-vdW-DF2": 0.39, "RPBE": 0.08}}], "notes": ["A separate search over sites and conformers found no product of this equation alone that lies more than 0.05 eV below this path's.", "The first search's path had its top at -1.61 eV from the reactants apart in r²SCAN+rVV10, and a saddle at which none of the step's bonds was clearly changing. So the search was repeated from another seed. That gave a path whose saddles and end reach -1.61 eV, and whose reaction energy, with any further reactions, is -1.45 eV. It was less sound or not clearly better, so this record gives the first. The first's reaction energy is -1.45 eV.", "No rate is given, since the barrier or the vibrations that were calculated don't support one."], "states": {"about": "All of these are r²SCAN+rVV10's, unless a key names another method. An atom's number is its place in the cell, and a bonded neighbour is any atom within about 1.3 times the sum of the covalent radii, which at a saddle can be a mere contact. Energies count from the surface before the step, with any arriving gas far away. An imaginary wavenumber is from DFT's curvature along a direction that the optimiser's model gave, so its size is roughly a lower limit. Stiff vibrations are the harmonic ones above 1300 cm⁻¹, of the atoms around the reacting bonds alone. A slab's gap and edges are those of the whole thin slab at its k-points, surface states and underside included, so they aren't the material's own. Where a molecule has no bound empty level, its LUMO is a state of its box. The dipole is the whole cell's, and is positive where its positive end is on top. Bader's charges are from VASP's smooth valence density, in basins that critic2 found, and in tests lay up to 0.23 e from those of our DFT code (about 6% of Si's, and 10% of H's). ", "in_order": [{"state": "the surface before the step", "is": "a minimum", "lengths_Å": {"Hf85–N133": 2.08}, "stiff_vibrations_per_cm": [1529, 3391, 3436, 3495, 3587], "bonded_neighbours_Å": {"Hf85": "N99 2.04, N79 2.04, N94 2.05, N133 2.08, N100 2.62", "N133": "H139 1.01, H136 1.01, Hf85 2.08"}, "bader_charges_e": {"Hf85": 2.42, "N133": -1.46}, "gap_eV": {"r²SCAN+rVV10": 3.64, "HSE06-D3(BJ)": 4.13}, "band_edges_from_the_vacuum_eV": {"r²SCAN+rVV10": {"highest_filled": -4.28, "lowest_empty": -0.64}, "HSE06-D3(BJ)": {"highest_filled": -4.86, "lowest_empty": -0.73}}, "dipole_e_Å": 0.72}, {"state": "the arriving gas", "is": "a molecule of HCl", "lengths_Å": {"Cl160–H161": 1.28}, "stiff_vibrations_per_cm": [2979], "bonded_neighbours_Å": {"Cl160": "H161 1.28", "H161": "Cl160 1.28"}, "bader_charges_e": {"Cl160": -0.3, "H161": 0.3}, "homo_lumo_gap_eV": {"r²SCAN+rVV10": 7.79, "HSE06-D3(BJ)": 8.3}}, {"state": "the path's start", "is": "a minimum", "energy_eV": -1.98, "lengths_Å": {"Hf85–Cl160": 2.62, "N133–H161": 1.02, "Cl160–H161": 2.61, "Hf85–N133": 2.43}, "stiff_vibrations_per_cm": [1610, 1638, 3399, 3467, 3479, 3512, 3530], "bonded_neighbours_Å": {"Hf85": "N94 2.03, N99 2.05, N79 2.06, N133 2.43, N100 2.72, Cl160 2.62", "N133": "H161 1.02, H136 1.02, H139 1.02, Hf85 2.43", "Cl160": "Hf85 2.62", "H161": "N133 1.02"}, "bader_charges_e": {"Hf85": 2.43, "N133": -1.3, "Cl160": -0.77, "H161": 0.46, "sum over the atoms from the gas": -0.31}, "gap_eV": {"r²SCAN+rVV10": 3.76, "HSE06-D3(BJ)": 4.29}, "dipole_e_Å": 0.37}, {"state": "the saddle", "is": "a saddle", "energy_eV": -1.61, "lengths_Å": {"Hf85–Cl160": 2.49, "N133–H161": 1.02, "Cl160–H161": 2.29, "Hf85–N133": 3.6}, "angles_deg": {"H161–Cl160–Hf85": 87, "N133–Hf85–Cl160": 60, "Cl160–H161–N133": 147, "Hf85–N133–H161": 65}, "stiff_vibrations_per_cm": [1649, 1678, 3344, 3363, 3385, 3459, 3531], "bonded_neighbours_Å": {"Hf85": "N99 1.99, N79 2.03, N94 2.04, N100 2.72, Cl160 2.49", "N133": "H136 1.02, H161 1.02, H139 1.02", "Cl160": "Hf85 2.49", "H161": "N133 1.02"}, "bader_charges_e": {"Hf85": 2.38, "N133": -1.32, "Cl160": -0.74, "H161": 0.47}, "gap_eV": {"r²SCAN+rVV10": 3.79, "HSE06-D3(BJ)": 4.35}, "dipole_e_Å": 0.43}, {"state": "the path's end", "is": "a minimum", "energy_eV": -1.87, "lengths_Å": {"Hf85–Cl160": 2.46, "N133–H161": 1.02, "Cl160–H161": 2.74, "Hf85–N133": 5.05}, "stiff_vibrations_per_cm": [1645, 1672, 3217, 3348, 3391, 3497, 3550], "bonded_neighbours_Å": {"Hf85": "N79 2.02, N94 2.03, N99 2.03, N100 2.60, Cl160 2.46", "N133": "H136 1.01, H161 1.02, H139 1.02", "Cl160": "Hf85 2.46", "H161": "N133 1.02"}, "bader_charges_e": {"Hf85": 2.39, "N133": -1.28, "Cl160": -0.75, "H161": 0.44}, "gap_eV": {"r²SCAN+rVV10": 3.85, "HSE06-D3(BJ)": 4.39}, "dipole_e_Å": 0.45}, {"state": "the surface after the step", "is": "a minimum", "lengths_Å": {"Hf85–Cl160": 2.44}, "stiff_vibrations_per_cm": [3344, 3385], "bonded_neighbours_Å": {"Hf85": "N79 2.02, N99 2.03, N94 2.03, N100 2.61, Cl160 2.44", "Cl160": "Hf85 2.44"}, "bader_charges_e": {"Hf85": 2.39, "Cl160": -0.74}, "gap_eV": {"r²SCAN+rVV10": 3.92, "HSE06-D3(BJ)": 4.47}, "band_edges_from_the_vacuum_eV": {"r²SCAN+rVV10": {"highest_filled": -4.75, "lowest_empty": -0.83}, "HSE06-D3(BJ)": {"highest_filled": -5.33, "lowest_empty": -0.86}}, "dipole_e_Å": 0.34}, {"state": "the leaving gas", "is": "a molecule of NH₃", "lengths_Å": {"N133–H161": 1.01}, "stiff_vibrations_per_cm": [1663, 1666, 3450, 3572, 3573], "bonded_neighbours_Å": {"N133": "H139 1.01, H136 1.01, H161 1.01", "H161": "N133 1.01"}, "bader_charges_e": {"N133": -1.24, "H161": 0.41}, "homo_lumo_gap_eV": {"r²SCAN+rVV10": 6.2, "HSE06-D3(BJ)": 6.75}}]}, "structures": {"about": "Positions in Å of the reacting groups and the atoms that hold them, with the vacuum along +z. The minima and saddles are r²SCAN+rVV10's. The slab is periodic in its plane, so two bonded atoms may be printed a cell apart.", "the path's start": "N79 2.00 1.32 11.47; Hf85 1.79 1.89 13.45; N94 2.25 3.87 13.30; N99 -0.15 2.33 12.96; N100 4.41 2.38 12.91; N133 3.29 0.88 15.06; H136 3.61 1.62 15.68; H139 4.11 0.38 14.72; Cl160 0.69 1.87 15.82; H161 2.74 0.25 15.64", "the saddle": "N79 1.98 1.29 11.44; Hf85 1.72 1.90 13.36; N94 2.23 3.87 13.32; N99 -0.18 2.37 12.95; N100 4.36 2.35 12.95; N133 4.18 0.39 15.51; H136 4.80 0.63 16.27; H139 4.36 -0.58 15.26; Cl160 1.12 1.30 15.71; H161 3.24 0.43 15.89", "the path's end": "N79 2.02 1.30 11.42; Hf85 1.80 1.91 13.34; N94 2.23 3.89 13.28; N99 -0.15 2.34 13.00; N100 4.34 2.35 12.95; N133 5.23 -0.31 16.31; H136 5.47 -0.79 17.17; H139 4.69 -0.96 15.74; Cl160 2.10 1.20 15.67; H161 4.58 0.43 16.56"}, "notes_on_the_results": {"doubts": ["At the path's start Cl160–H161 parted already. No saddle was located for that, and one may lie higher.", "One of the potential's lowest adsorbed complexes reacted as DFT relaxed it, by this step or another, so there may be a way with no barrier.", "At the saddle none of the step's own bonds is clearly forming or breaking: each is either well beyond a bond's length or little changed by the unstable mode, in which H155 moves most. So it's either a very loose saddle or that of another motion on the way, such as a group's turning. Values that rest on it are this path's, and a better path may lie lower."]}, "run_times": ["r²SCAN+rVV10 relaxation in VASP, with the learned potential PET-MAD choosing the steps (159 atoms): 2,194 s on 16 vCPUs (AMD EPYC).", "r²SCAN+rVV10 single point in VASP, after a rough start in RPBE, 17 runs (157 to 161 atoms): 416 to 3,463 s each on 32 vCPUs (AMD EPYC, Intel Xeon).", "search for the step's paths with the learned potential PET-MAD and D3(BJ), 2 runs (161 atoms): 2,634 to 4,182 s each on 16 vCPUs (Intel Xeon).", "starts for a second search with the learned potential PET-MAD and D3(BJ), 2 runs (161 atoms): 540 to 602 s each on 8 vCPUs (AMD EPYC).", "searches for saddles and their ends with a learned potential, and not DFT, 2 runs (161 atoms): 39 to 42 s each on one shared H100.", "single points on a second search's paths with the learned potential PET-MAD and D3(BJ), 2 runs (161 atoms): 333 to 540 s each on 4 vCPUs (AMD EPYC).", "r²SCAN+rVV10 relaxation in VASP, with the learned potential PET-MAD choosing the steps, 10 runs (157 to 161 atoms): 383 to 2,457 s each on 32 vCPUs (AMD EPYC).", "r²SCAN+rVV10 relaxation of a molecule in VASP, with the learned potential PET-MAD choosing the steps, 4 runs (2 to 4 atoms): 57 to 105 s each on 8 vCPUs (AMD EPYC).", "r²SCAN+rVV10 single point of a molecule in VASP, after a rough start in RPBE, 4 runs (2 to 4 atoms): 91 to 109 s each on 8 vCPUs (AMD EPYC, Intel Xeon).", "r²SCAN+rVV10 search for saddles and their ends in VASP, with the learned potential PET-MAD choosing the steps, 2 runs (161 atoms): 4,491 to 4,738 s each on 32 vCPUs (AMD EPYC).", "search for the lowest product with the learned potential PET-MAD and D3(BJ), 2 runs (161 atoms): 280 to 334 s each on 16 vCPUs (AMD EPYC, Intel Xeon).", "first guesses at the step's saddles with the learned potential PET-MAD and D3(BJ) (161 atoms): 561 s on 16 vCPUs (AMD EPYC).", "relaxations with a learned potential, and not DFT (157 atoms): 28 s on one shared H100.", "checks of the proposed structures with the learned potential PET-MAD and D3(BJ) (161 atoms): 67 s on 8 vCPUs (AMD EPYC).", "rev-vdW-DF2 single point of a molecule in VASP, after a rough start in RPBE, 3 runs (2 to 4 atoms): 32 to 48 s each on 8 vCPUs (AMD EPYC).", "RPBE single point of a molecule in VASP, after a rough start in RPBE, 3 runs (2 to 4 atoms): 19 to 26 s each on 8 vCPUs (AMD EPYC).", "HSE06-D3(BJ) single point of a molecule in VASP, after a rough start in RPBE, 3 runs (2 to 4 atoms): 28 to 37 s each on 8 vCPUs (AMD EPYC).", "rev-vdW-DF2 single point in VASP, after a rough start in RPBE, 9 runs (157 to 161 atoms): 509 to 991 s each on 16 vCPUs (AMD EPYC, Intel Xeon).", "RPBE single point in VASP, after a rough start in RPBE, 9 runs (157 to 161 atoms): 363 to 665 s each on 16 vCPUs (AMD EPYC, Intel Xeon).", "HSE06-D3(BJ) single point in VASP, after a rough start in RPBE, 9 runs (157 to 161 atoms): 858 to 3,385 s each on 32 vCPUs (AMD EPYC).", "r²SCAN+rVV10 force constants by finite differences in VASP, 9 runs (157 to 161 atoms): 3,605 to 10,582 s each on 32 vCPUs (AMD EPYC, Intel Xeon).", "r²SCAN+rVV10 force constants by finite differences in VASP, 3 runs (2 to 4 atoms): 359 to 602 s each on 8 vCPUs (AMD EPYC).", "search for adsorbed complexes with the learned potential PET-MAD and D3(BJ), 2 runs (161 atoms): 239 to 802 s each on 16 vCPUs (Intel Xeon)."]}